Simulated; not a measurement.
{"formula": "CsU(PO4)2", "space_group": "C2/m", "property": "effective masses", "method": {"name": "r²SCAN+U without spin–orbit coupling or phonons, as the bare bands' conductivity masses, averaged over each edge's carriers at 300 K", "program": "The DFT code and BoltzTraP2 26.3.1"}, "notes": ["A carrier's mass is the harmonic mean over directions.", "The distance to the next band is the least at one k-point, among the states within 0.1 eV of the edge.", "A density-of-states mass is that of one band with both spins which would hold as many carriers.", "The moments are held in their order, which a real crystal may have lost at 300 K. Another order, even of nearly the same energy, can halve or double a heavy mass.", "Values are capped at 50 mₑ. A heavier mass is only rough, and the interpolation's noise can make it far too light.", "These masses can depend strongly on the U, and with the same U two codes differed by a quarter in one of our tests. Real carriers in such a crystal may hop as small polarons, which are left out.", "In reality an actinide's 5f bands are much changed by spin–orbit coupling and by correlation, which are left out, so the figures for any edge that is made of them are only a rough guide.", "Coordinates of k are in the reciprocal axes of the conventional cell.", "The remaining notes are on the crystal's structure and ground state.", "The ground state's moments on uranium are the spins alone, without the orbital moments that spin–orbit coupling brings. The real moments on uranium, and their order, may be quite different, or they may vanish.", "In our tests on UO₂, CeO₂ and CeF₃, the gap in r²SCAN+U was about 1 to 3 eV too narrow (against the measured gaps in Chen and Kaltsoyannis, J. Phys. Chem. C 126, 11426, 2022; Lukens et al., Chemical Science, 2023; and Itoh et al., Journal of Luminescence, 2009).", "With spin–orbit coupling a gap in r²SCAN+U is usually too narrow, so it needn't be nearer the real one than the gap without.", "r²SCAN+U can choose the wrong magnetic order, or give one to a crystal that really has none."], "caution": "Some of these results are doubtful; see the notes after them.", "structure": {"cell": {"a": 9.048, "b": 5.509, "c": 8.952, "beta": 93.5}, "sites": [["Cs", "2a", 0, 0, 0], ["U", "2c", 0, 0, 0.5], ["P", "4i", 0.3596, 0, 0.703], ["O", "4i", 0.2245, 0, 0.5851], ["O", "4i", 0.319, 0, 0.8605], ["O", "8j", 0.0464, 0.2735, 0.337]], "relaxed_in": "r²SCAN+U (U = 1 eV on uranium)", "starting_structure": "a calculated one from the Open Quantum Materials Database"}, "values": {"electron_mass_mₑ": 4.9, "electron_masses_by_direction_mₑ": {"along b": 2.1, "along a": 7.2, "normal to the ab plane": "over 50"}, "electron_density_of_states_mass_mₑ": 6.8, "effective_density_of_conduction_states_at_300_K_per_cm3": 4.4e+20, "conduction_bottom_at": "zone-boundary point k = (0.5, 0.5, −0.5)", "distance_to_the_next_conduction_band_of_its_spin_eV": 0.07, "distance_to_the_conduction_bottom_of_the_other_spin_eV": 0.21, "hole_mass_mₑ": "over 50", "hole_masses_by_direction_mₑ": {"along b": "over 50", "normal to the bc plane": "over 50", "along c": "over 50"}, "hole_density_of_states_mass_mₑ": 28, "effective_density_of_valence_states_at_300_K_per_cm3": 3.7e+21, "valence_top_at": "Γ", "distance_to_the_next_valence_band_of_its_spin_eV": 0.18, "distance_to_the_valence_top_of_the_other_spin_eV": 0.19}, "ground_state": {"method": "r²SCAN+U", "program": "dft", "energy_above_hull_meV_per_atom": 0, "magnetic_order": "ferromagnetic", "kind_of_order_is_decided_in_this_method": false}, "notes_on_the_results": {"notes": ["Electrons, whose edge lies at the zone-boundary point k = (0.5, 0.5, −0.5): 2.14 mₑ along b, 7.15 along a and 1200 normal to the ab plane, with a harmonic mean of 4.94. Their density-of-states mass, that of one band with both spins which would hold as many carriers as all their valleys do, is 6.76 mₑ. At the edge's own wavevector, the next band of its spin lies 0.14 eV higher. Among the states within 0.1 eV of the edge, that vertical distance falls to about 0.07 eV. The other spin's edge lies about 0.21 eV higher.", "The valence band comes within 0.02 eV of its top at the zone-boundary point k = (0.5, 0.5, −0.5) too.", "Holes, whose edge lies at Γ: 1300 mₑ along b, 1300 normal to the bc plane and 7300 along c, with a harmonic mean of 1800. Their band comes within 0.02 eV of that edge at the zone-boundary point k = (0.5, 0.5, −0.5), where the gap counts as direct. Their density-of-states mass, that of one band with both spins which would hold as many carriers as all their valleys do, is 27.8 mₑ. At the edge's own wavevector, the next band of its spin lies 0.18 eV lower. Among the states within 0.1 eV of the edge, that vertical distance is no smaller. The other spin's edge lies about 0.19 eV lower.", "The remaining notes are on the crystal's structure and ground state.", "The crystal's relaxation moved far from the starting structure.", "The magnetic order is undecided, since the lowest states are too close to rank with confidence.", "The gap depends on the order: in r²SCAN+U and on the same k-points, another state, with opposed spins and no net moment, has a gap that is 0.07 eV wider."], "on_the_method": {"known_error": "We have no test on magnets or on bands as narrow as its electrons' and holes', whose masses depend strongly on the functional and the U, and whose real carriers often hop as small polarons."}}, "run_times": {"this_property": ["r²SCAN+U single point with band energies, 5 runs (12 atoms, 192 k-points, spin-polarised): from 30 s (bands at 53 k-points) to 56 s (bands at 320 k-points) on 16 vCPUs (AMD EPYC), summing to 3.6 min.", "BoltzTraP2, band interpolation and Boltzmann transport (12 atoms, 16 bands, 392 irreducible k-points): 11 s on 4 vCPUs (AMD EPYC).", "Together these used 58 vCPU-minutes."]}}